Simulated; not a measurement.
{"formula": "Sn5Se7", "space_group": "C2/m", "property": "Seebeck coefficient against doping and temperature", "of": {"carriers": "electrons"}, "method": {"name": "Boltzmann equation at a constant relaxation time, on r²SCAN's bands with spin–orbit coupling and without rVV10", "program": "The DFT code and BoltzTraP2 26.3.1", "known_error": "In our tests on six undoped semimetals at 300 K, it had the wrong sign in four, and missed the measured coefficients by 9 to 177 μV/K. In later tests with the DFT code on ScAs and WSi₂, whose bands overlap by over 1 eV, it had the right signs, and missed their small coefficients by up to 7 μV/K. Our only test on a doped crystal whose bands overlap by over 0.1 eV in r²SCAN was Cu₃SbSe₄, which is really a semiconductor, and there it missed measured coefficients by up to 340 μV/K. Our checks add no k-points between the lines that a note describes, so a value can occasionally be off by several times what they show, above all where many bands cross near an edge, as in a supercell."}, "notes": ["Each mass is that of one parabolic band with as many electrons and the same conductivity or Seebeck coefficient. Those are of the electrons alone, and count the undoped crystal's own among them.", "The values without an axis are for grains of all orientations side by side. In so low a symmetry the axes are the conductivity's principal ones, which are found anew at each doping and temperature.", "While one sign of carrier conducts, the coefficient depends on how the relaxation time changes with energy, and not on its length. The second set of values has scattering in proportion to the density of states, which in doped crystals missed measurements by more, nearly always falling short, and sometimes had the wrong sign. Among undoped semimetals it had the measured sign in CoSi, NbP, NbAs, TaAs and ScAs, but on r²SCAN's bands not in Fe₂VAl.", "The highest power factor is sought among the dopings of 10¹⁷ to 10²¹ per cm³ that give the coefficient the carriers' own sign, and leave the Fermi level within 0.5 eV of the overlap.", "Doping only moves the Fermi level in the static crystal's bands, which is crude at 10²¹ per cm³. Phonon drag and polarons are left out, and whether the crystal can be so doped or so heated isn't calculated."], "caution": "Some of these results are doubtful; see the notes after them.", "values": {"net_doping_per_cm3": [1e+18, 1e+19, 1e+20, 1e+21], "seebeck_coefficient_microvolt_per_K": {"300 K": [-6, -6, -10, -25], "600 K": [0, 0, -5, -29], "900 K": [3, 3, 0, -19]}, "seebeck_coefficient_with_scattering_by_density_of_states_microvolt_per_K": {"300 K": [22, 22, 24, 24], "600 K": [34, 34, 35, 37], "900 K": [42, 42, 43, 44]}, "seebeck_coefficient_by_axis_microvolt_per_K": {"best conducting": {"300 K": [4, 3, 0, null], "600 K": [19, 19, 15, -6], "900 K": [26, 26, 24, 9]}, "second": {"300 K": [null, null, null, null], "600 K": [null, null, null, null], "900 K": [null, null, null, null]}, "third": {"300 K": [null, null, null, null], "600 K": [null, null, null, null], "900 K": [null, null, null, null]}}, "conductivity_over_relaxation_time_1e18_per_ohm_m_s": {"300 K": [null, null, null, null], "600 K": [null, null, null, null], "900 K": [null, null, null, null]}, "conductivity_over_relaxation_time_by_axis_1e18_per_ohm_m_s": {"best conducting": {"300 K": [96, 96, 96, null], "600 K": [110, 110, 110, 110], "900 K": [120, 120, 120, 110]}, "second": {"300 K": [null, null, null, null], "600 K": [null, null, null, null], "900 K": [null, null, null, null]}, "third": {"300 K": [null, null, null, null], "600 K": [null, null, null, null], "900 K": [null, null, null, null]}}, "undoped_seebeck_coefficient_microvolt_per_K": {"300 K": -6, "600 K": 0, "900 K": 3}, "undoped_seebeck_coefficient_with_scattering_by_density_of_states_microvolt_per_K": {"300 K": 22, "600 K": 34, "900 K": 42}, "undoped_seebeck_coefficient_by_axis_microvolt_per_K": {"best conducting": {"300 K": 4, "600 K": 19, "900 K": 26}, "second": {"300 K": null, "600 K": null, "900 K": null}, "third": {"300 K": null, "600 K": null, "900 K": null}}, "undoped_conductivity_over_relaxation_time_1e18_per_ohm_m_s": {"300 K": null, "600 K": null, "900 K": null}, "undoped_conductivity_over_relaxation_time_by_axis_1e18_per_ohm_m_s": {"best conducting": {"300 K": 96, "600 K": 110, "900 K": 120}, "second": {"300 K": null, "600 K": null, "900 K": null}, "third": {"300 K": null, "600 K": null, "900 K": null}}, "undoped_carriers_of_each_sign_per_cm3": {"300 K": 2.1e+20, "600 K": 3.1e+20, "900 K": 4.5e+20}, "fermi_level_above_the_conduction_band_bottom_eV": {"300 K": [0.1, 0.1, 0.11, 0.21], "600 K": [0.08, 0.08, 0.1, 0.19], "900 K": [0.07, 0.07, 0.08, 0.18]}, "conductivity_mass_in_electron_masses": {"300 K": [null, null, null, null], "600 K": [null, null, null, null], "900 K": [null, null, null, null]}, "seebeck_mass_in_electron_masses": {"300 K": [1.3, 1.3, 1.4, null], "600 K": [1.4, 1.4, 1.4, 1.4], "900 K": [1.4, 1.4, 1.4, 1.3]}, "highest_power_factor_over_relaxation_time_1e10_W_per_m_K2_s": {"300 K": null, "600 K": null, "900 K": null}, "doping_at_that_power_factor_per_cm3": {"300 K": null, "600 K": null, "900 K": null}, "seebeck_coefficient_at_that_power_factor_microvolt_per_K": {"300 K": null, "600 K": null, "900 K": null}, "overlap_of_these_bands_eV": 0.24}, "structure": {"cell": {"a": 13.222, "b": 4.012, "c": 12.471, "beta": 104.15}, "sites": [["Sn", "2a", 0, 0, 0], ["Sn", "4i", 0.1245, 0, 0.4388], ["Sn", "4i", 0.3349, 0, 0.1815], ["Se", "2d", 0, 0.5, 0.5], ["Se", "4i", 0.0131, 0, 0.7879], ["Se", "4i", 0.2697, 0, 0.6378], ["Se", "4i", 0.3523, 0, 0.9609]], "relaxed_in": "r²SCAN+rVV10", "starting_structure": "a calculated one from the Alexandria database"}, "ground_state": {"method": "r²SCAN+rVV10", "program": "dft", "energy_above_hull_meV_per_atom": 28, "magnetic_order": "none"}, "notes_on_the_results": {"notes": ["The undoped crystal's own electrons and holes change the coefficient by 10 μV/K or more up to 10²¹ per cm³ at 300 K, up to 10²¹ at 600 K and up to 10²¹ at 900 K, and the second set's often at heavier doping and lower temperature too. Those values, of which some even have their sign reversed, hang on the overlap, and on giving electrons and holes the same relaxation time. r²SCAN can close a real gap. HSE06 gives these bands no gap.", "The bands have an overlap of 0.24 eV, against an overlap of 0.26 eV without spin–orbit coupling. A narrow gap or an overlap can change much with the method, and these results with it.", "The sums count the calculated bands' states within 1.2 eV of the band edges, with BoltzTraP2's limit on the Fermi function's argument (fd._FD_XMAX) set to 60. For the second set, our script finds the mean squared velocity at each energy in bins of 0.005 meV, on up to eight randomly shifted k-meshes.", "BoltzTraP2 interpolated the bands from 5,600 k-points that symmetry leaves distinct, and misses further points near the edges by about 1 meV. The crystal's lattice planes lie up to 12.1 Å apart, so each k-point near a band edge was put on a line of 16 across the zone, at right angles to those planes. As a check, the sums were repeated with lines of half as many, and with a Fourier series that is smoother from one line to the next, and on a coarser mesh of the interpolated bands, each time with other random shifts. That changes the given tables of Seebeck coefficients and conductivities by 5% or less, with a coefficient's size taken as at least 86 μV/K and at most 500. Any that it changes by over 5%, or doesn't give, is null, as is an axis's coefficient wherever its conductivity is. So is any mass or power factor that rests on one, or itself changes by over 10%, or whose best doping isn't settled.", "If the real crystal has a gap, even HSE06 may leave it too narrow or closed, since the structure was relaxed without one, which can move the bonds that set it.", "The undoped values hang on the overlap, and the coefficient above all on the assumption that electrons and holes have the same relaxation time. At 300 K the two sets disagree even in its sign, so the bands alone don't settle it."]}, "run_times": {"this_property": ["r²SCAN single point (12 atoms, 36 k-points): 10 s on 4 vCPUs (AMD EPYC).", "r²SCAN single point (12 atoms, 288 k-points): 13 s on 16 vCPUs (AMD EPYC).", "r²SCAN single point with band energies, 3 runs (12 atoms, 150 k-points): from 15 s (bands at 30 k-points) to 23 s (bands at 48 k-points) on 16 vCPUs (AMD EPYC), summing to 58 s.", "r²SCAN+SOC single point with band energies, 29 runs (12 atoms, 160 k-points): from 55 s (bands at 36 k-points) to 5.4 min (bands at 218 k-points) on 16 vCPUs, summing to 89 min.", "BoltzTraP2, band interpolation and Boltzmann transport, 4 runs (12 atoms, 6 bands): from 2.2 min (2,808 irreducible k-points) to 5.6 min (5,600 irreducible k-points) on 16 vCPUs (AMD EPYC), summing to 17 min.", "Together these used 29 vCPU-hours."]}}